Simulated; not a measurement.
{"formula": "Ba2Zn2Ga2Cr7Sn2O22", "space_group": "P-3m1", "property": "band gap", "method": {"name": "HSE06, without phonons or spin–orbit coupling", "program": "dft"}, "notes": ["HSE06 exaggerates a metal's splitting of the spins, and can make a half-metal of one that really has no such gap, or no moments.", "The calculation keeps the crystal's symmetry, so it could miss a gap that needs orbitals or charges to order, or atoms to pair.", "The remaining notes are on the crystal's structure and ground state.", "r²SCAN+U can choose the wrong magnetic order, or give one to a crystal that really has none."], "caution": "Some of these results are doubtful; see the notes after them.", "values": {"band_gap_eV": 0.0, "gap_of_one_spin_eV": 4.16, "sizes_of_the_largest_moments_within_atomic_spheres_μB": {"Cr": 2.44}}, "structure": {"cell": {"a": 5.881, "c": 14.23}, "sites": [["Ba", "2d", "1/3", "2/3", 0.4246], ["Zn", "2d", "1/3", "2/3", 0.9552], ["Ga", "2c", 0, 0, 0.3728], ["Cr", "1a", 0, 0, 0], ["Cr", "6i", 0.1685, 0.8315, 0.1688], ["Sn", "2d", "1/3", "2/3", 0.6825], ["O", "2c", 0, 0, 0.2396], ["O", "2d", "1/3", "2/3", 0.0952], ["O", "6i", 0.1509, 0.8491, 0.9121], ["O", "6i", 0.1733, 0.8267, 0.5931], ["O", "6i", 0.493, 0.507, 0.2409]], "relaxed_in": "r²SCAN+U (U = 1 eV on Cr)", "starting_structure": "a calculated one from the Materials Project"}, "ground_state": {"method": "r²SCAN+U", "program": "dft", "energy_above_hull_meV_per_atom": 0, "band_gap_eV": 0.0, "band_gap_with_spin_orbit_eV": 0.0, "magnetic_order": "ferrimagnetic", "kind_of_order_is_decided_in_this_method": false}, "notes_on_the_results": {"notes": ["It is a half-metal in HSE06: the minority spin has a gap of 4.16 eV, with the Fermi level about 0.9 eV above the gap's lower edge.", "In r²SCAN+U it is a half-metal too.", "The remaining notes are on the crystal's structure and ground state.", "The magnetic order is undecided, since the lowest states are too close to rank with confidence.", "The ground state's Fermi level lies less than 0.1 eV below a gap of about 2.3 eV, with 1 hole between them for every 37 atoms. A functional without exact exchange, or a high symmetry, can spread out a carrier that the real crystal traps.", "The crystal comes out as a metal with its U, which suits insulators: a U favours moments, and an order of charges or orbitals that would open a gap can be missed."], "on_the_method": {"known_error": "In our tests HSE06 and r²SCAN disagreed on which magnets are half-metals, as on Co₂MnSi and Co₂FeSi, and we have no test of one spin's gap against measurement."}}, "run_times": {"this_property": ["HSE06 single point with band energies, 2 runs (37 atoms, 50 k-points, bands at 7 k-points, spin-polarised): 9.8 to 11 min each on 32 vCPUs (AMD EPYC).", "PBEsol+U single point, 6 runs (37 atoms, 9 k-points, spin-polarised): 15 to 62 s each on 4 vCPUs (AMD EPYC), summing to 3.5 min.", "PBEsol+U search for the lowest filling of the orbitals (37 atoms, 9 k-points, spin-polarised, light settings): 93 s on 4 vCPUs (AMD EPYC).", "Together these used 11 vCPU-hours."]}}